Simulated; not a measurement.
{"property": "core-level binding energies and their shifts (XPS)", "molecule": "SnCl2", "molecule_name": "tin dichloride", "structure_from": "One conformer of a single free molecule, which r²SCAN+rVV10 in our DFT code relaxed from the learned potential OrbMol's. Some such vapours are largely dimers, and some of these compounds may never have been made.", "series": ["Core levels of compounds of Sn, as free molecules, changing the ligands"], "definition": "A binding energy is the energy that takes one electron out of that atom's core shell, with the other electrons relaxed and the nuclei held, as in the main line of an X-ray photoelectron spectrum (XPS). It counts from the vacuum level. A shift is this line less the other, so that a positive one is a higher binding energy. Its initial-state part is the change in the depth of the shell's Kohn–Sham level without a hole, and its final-state part is the rest, which is negative where the hole is better screened. Satellites, multiplets and vibrations are left out.", "method": "Plane-wave PAW DFT in VASP 6.6.1, in r²SCAN, HSE06, RPBE and PBEsol, all on that one structure, with a cutoff of 450 eV, real-space projectors, Gaussian smearing of 0.05 eV and a cube 14 Å wide, with the Coulomb kernel cut off. The PAW files are Sn_d and Cl_GW. Each energy is the difference of two self-consistent total energies, with and without the hole (ΔSCF). The hole is spherical and has no spin, and the rest of the core is frozen. The runs have no spin. The electron leaves the molecule. With a hole the bands' fillings are held, with few or no empty bands, so VASP's warnings of too few bands and of their order are expected. The energy is minimised until a step gains under 3 meV, or for at most 40 steps (twice, if those still gain over 30), in PBEsol from the ground state's orbitals, and then in each other functional from the last one's. That aims at the state which grows out of the ground state, though where the hole pulls an empty level down, electrons can drift into it. Charges are Bader's, from critic2, and count the hole's own. They're only a rough guide to a shift, since a hole makes its atom's basin swell, and the border between two atoms of one element moves easily.", "scale": "The calculation gives only differences, so each functional is made to match one measured line of each element, which no shift depends on: Sn 3d5/2 at 484.9 eV from the Fermi level in white tin (as given by the X-Ray Data Booklet), with HSE06 made to match r²SCAN on SnMe4 gas instead; Cl 2p3/2 at 207.39 eV in HCl gas (as given by Beach, 1985). ", "known_errors": "Our lab check was on free molecules. r²SCAN missed 90 measured shifts between two gases or two atoms of one by 0.14 eV on average, or 7% of their mean size (HSE06 by 0.16 eV, RPBE by 0.21 eV and PBEsol by 0.17 eV), and by 0.8 at most, and had the right sign in 86 of the 86 of 0.2 eV or more. That met our own marks. The scale of Sn is set in a metallic crystal, and carries over to other materials less well. On such scales r²SCAN's binding energies of gases were off from measurements by -0.1 to +0.1 eV for Sn, -1.2 to -0.3 eV for Ti, -1.1 to -0.3 eV for Cr, +0.3 to +0.4 eV for Fe and +0.2 to +0.9 eV for Co (at most 0.3%), and no other element was tested. A distance between such a line and another element's has that error too, and shifts between like compounds should be surer. On the molecules by which we chose the PAW files, r²SCAN's shifts differed on average from those of all-electron PySCF, whose whole core relaxes, by 0.03 eV for Sn (1%; 5 molecules; 0.17 eV in the final-state part alone) and 0.09 eV for Cl (3%; 7 molecules; 0.03 eV in the final-state part alone). A line also depends on its structure: bonds 0.02 Å shorter moved one molecule's Hf 4f by 0.22 eV.", "second_code": "PySCF repeated the shifts on the same structures, also with a spherical hole that has no spin, but always in the line's own shell, and with the whole core relaxed. Its r²SCAN has all electrons, scalar relativity (X2C), and Dyall's triple-zeta basis, with its core functions on the hole's atom. That missed 84 of our check's measured shifts by 0.14 eV on average, or 7%, where VASP's r²SCAN missed them by 0.13.", "lines": [{"line": "Sn 3d5/2", "atom": "Sn1", "which_is": "Sn bonded to 2 Cl", "atoms_like_it_with_itself": 1, "bond_lengths_ang": {"Cl": [2.37, 2.37]}, "binding_energy_eV": {"r²SCAN": 494.23, "HSE06": 494.34, "RPBE": 493.96, "PBEsol": 494.05}, "shifts": [{"from": "free SnMe4's Sn bonded to 4 C", "eV": {"r²SCAN": 2.95, "HSE06": 3.06, "RPBE": 2.84, "PBEsol": 2.86}, "initial-state_part_in_r²SCAN_eV": 2.47, "final-state_part_in_r²SCAN_eV": 0.48}], "that_shift_in_PySCF": {"eV": {"r²SCAN": 2.91}}, "in_r²SCAN": {"bader_charge_without_and_with_the_hole_e": [1.18, 1.65]}}, {"line": "Cl 2p3/2", "atom": "Cl2", "which_is": "Cl bonded to Sn", "atoms_like_it_with_itself": 2, "bond_lengths_ang": {"Sn": [2.37]}, "binding_energy_eV": {"r²SCAN": 205.16, "HSE06": 205.12, "RPBE": 205.08, "PBEsol": 205.22}, "shifts": [{"from": "free HCl's Cl bonded to H", "eV": {"r²SCAN": -2.23, "HSE06": -2.27, "RPBE": -2.31, "PBEsol": -2.17}, "initial-state_part_in_r²SCAN_eV": -0.65, "final-state_part_in_r²SCAN_eV": -1.58}], "that_shift_in_PySCF": {"eV": {"r²SCAN": -2.19}}, "in_r²SCAN": {"bader_charge_without_and_with_the_hole_e": [-0.59, 0.1]}}], "agreement_of_the_functionals": {"shifts_whose_sign_they_agree_on": 2, "shifts_whose_sign_they_disagree_on": 0, "their_mean_span": "0.17 eV, or 7% of the shifts' mean size"}, "structure": {"about": "In Å. The atoms with lines are numbered.", "atoms": ["Sn1 0.00 0.00 0.00", "Cl2 2.11 0.53 0.93", "Cl 0.18 -2.36 0.11"]}, "run_times": ["a molecule's ground state and core hole in PySCF, in r²SCAN, 2 runs (3 atoms): 29 to 31 s each on 16 vCPUs (AMD EPYC, Intel Xeon)."]}